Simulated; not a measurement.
{"formula": "CsAs4O6I", "space_group": "P6/mmm", "property": "spin–orbit splittings at the band edges", "method": {"name": "r²SCAN with spin–orbit coupling", "program": "dft", "known_error": "In our tests on 11 semiconductors with no atom heavier than tellurium, r²SCAN's split-off energies were typically 5% under the measured ones (in Carrier and Wei, arXiv:cond-mat/0403409), while its gaps are usually too narrow, and its spin splittings have had only one test against measurement (Sakano et al., arXiv:1205.3005)."}, "notes": ["The bands, and so the gap, were made self-consistent with spin–orbit coupling, with no atom moved.", "The crystal has an inversion, which with time reversal keeps every level twofold, so no band's spins are split.", "The remaining notes are on the crystal's structure and ground state.", "The gap in r²SCAN+rVV10 is typically 20 to 30% too narrow, by our tests."], "structure": {"cell": {"a": 5.3, "c": 9.621}, "sites": [["Cs", "1a", 0, 0, 0], ["As", "4h", "1/3", "2/3", 0.2981], ["O", "6i", 0.5, 0, 0.1973], ["I", "1b", 0, 0, 0.5]], "relaxed_in": "r²SCAN+rVV10", "starting_structure": "a calculated one, made by putting other elements into a structure from the Materials Project or the Crystallography Open Database and relaxing it with the learned potential PET-OMat"}, "values": {"r²SCAN_gap_without_the_coupling_eV": 3.01, "r²SCAN_gap_with_the_coupling_eV": 2.96, "valence_top_at": "L", "conduction_bottom_at": "Γ", "valence_spin_splitting_meV": 0, "valence_spin_splitting_coefficient_α_eV_Å": 0, "conduction_spin_splitting_meV": 0, "conduction_spin_splitting_coefficient_α_eV_Å": 0}, "ground_state": {"method": "r²SCAN+rVV10", "program": "dft", "energy_above_hull_meV_per_atom": 0, "magnetic_order": "none"}, "notes_on_the_results": {"notes": ["Without the coupling, the conduction edge at Γ has three levels within 135 meV. With it, the second pair of levels there lies 101 meV higher than the first, and the third 174 meV higher. The closest fit to one threefold level has a split-off energy of 84 meV. That doesn't count as a value, since the fit misses one of the levels by 20 meV.", "Without the coupling, the valence edge isn't a threefold level that lies clear of the other bands, so it gets no split-off energy."]}, "run_times": {"this_property": ["r²SCAN single point, 2 runs (12 atoms): 6 s (75 k-points) and 10 s (196 k-points) on 4 vCPUs (AMD EPYC).", "r²SCAN single point with band energies, 2 runs (12 atoms, 75 k-points): 6 s (bands at 17 k-points) and 18 s (bands at 49 k-points) on 4 vCPUs (AMD EPYC).", "r²SCAN+SOC single point with band energies (12 atoms, 75 k-points, with a search for the band edges over many further k-points): 11 s on 16 vCPUs (AMD EPYC).", "Together these used 5.6 vCPU-minutes."]}}